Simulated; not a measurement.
{"formula": "Ga2GeTe4", "space_group": "I-42m", "property": "electric field gradients and quadrupole couplings", "method": {"name": "r²SCAN+rVV10", "program": "dft", "known_error": "In our tests on 74 crystals, 83 quadrupole couplings of various elements lay typically 10% from the measured ones, and within 25% four times in five, though small ones can be far off."}, "notes": ["The gradients are for atoms at rest. Vzz is the tensor's principal value of largest size. A coupling is the size of eQVzz/h, for the isotope's tabulated quadrupole moment Q (Stone, IAEA, INDC(NDS)-0833, 2021).", "Spin–orbit coupling is left out, which can move the gradients at and beside Te. In our tests it moved some heavy elements' by next to nothing, and Bi's in Bi₂Se₃ by over half."], "caution": "Some of these results are doubtful; see the notes after them.", "values": {"sites": {"Ga": {"Vzz_1e21_V_per_m2": 0.53, "asymmetry": 0.0, "Vzz_axis": "along c", "isotope": "69Ga", "quadrupole_coupling_size_MHz": 2.2, "highest_NQR_line_MHz": 1.1}, "Ge": {"Vzz_1e21_V_per_m2": -1.74, "asymmetry": 0.0, "isotope": "73Ge", "quadrupole_coupling_size_MHz": 8.26, "highest_NQR_line_MHz": 1.38}, "Te": {"Vzz_1e21_V_per_m2": -27.7, "asymmetry": 0.51}}}, "structure": {"cell": {"a": 5.954, "c": 12.863}, "sites": [["Ga", "4d", 0, 0.5, 0.25], ["Ge", "2a", 0, 0, 0], ["Te", "8i", 0.2173, 0.2173, 0.3736]], "relaxed_in": "r²SCAN+rVV10", "starting_structure": "a calculated one from the Alexandria database"}, "ground_state": {"method": "r²SCAN+rVV10", "program": "dft", "energy_above_hull_meV_per_atom": 132, "magnetic_order": "none"}, "notes_on_the_results": {"notes": ["By Löwdin's projections, Ga's p orbital along the axis of Vzz holds 0.62 electrons, and the two across it 0.64 each on average. These counts move charge from anions to cations, so they compare only between sites with like neighbours, and to about 0.03 electron. In our tests an imbalance of under 0.2 electron followed the gradient poorly.", "At Ge and Te, a coarser mesh of k-points may change the gradient by up to a quarter, or by 0.04 × 10²¹ V/m² where it is small.", "The remaining notes are on the crystal's structure and ground state.", "The ground state's bands, in r²SCAN+rVV10, touch or overlap only slightly, and that functional can close a real gap."]}, "run_times": {"this_property": ["r²SCAN+rVV10 single point with electric field gradients, 2 runs (7 atoms): 12 s (864 k-points) and 29 s (2,025 k-points) on 16 vCPUs (Intel Xeon).", "r²SCAN+rVV10 single point (7 atoms, 392 k-points): 31 s on 4 vCPUs (Intel Xeon).", "Together these used 13 vCPU-minutes."]}}